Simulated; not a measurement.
{"formula": "Na2MnCrTe4", "space_group": "P2/m", "property": "magnetic ground state among collinear orders", "method": {"name": "r²SCAN+rVV10", "program": "dft", "known_error": "On metals of V to Ni other than oxides and halides in our tests, it told rightly whether a magnet has a net moment or is an antiferromagnet in 82 of 96, made strong magnets' net moments 14% too large on average, and gave moments to 13 of 22 that have no magnetic order. Its competing phases and elements may have used any of our builds. Put on one zero, their energies agreed within 0.13 meV per atom in nine of ten, but about one magnetic run in fifty ended in another state."}, "notes": ["The moments are spins alone, and a site's is that within a sphere whose radius is about 0.4 of its atom's shortest bond.", "A label such as Te1 counts that element's sites, in the structure's order.", "The values with spin–orbit coupling rest on a further run, with no atom moved and the spins started along c. All the others leave it out.", "The polarisation is averaged over about 0.1 eV.", "r²SCAN+rVV10 can give a metal moments that are too large, or that the real one lacks, and can choose the wrong order."], "caution": "Some of these results are doubtful; see the notes after them.", "values": {"magnetic_order": "ferromagnetic", "kind_of_order_is_decided_in_this_method": true, "net_moment_μB_per_formula_unit": 7.0, "magnetisation_T": 0.39, "site_moments_μB": {"Mn": 4.15, "Cr": 3.18, "Te1": -0.12, "Te2": -0.13}, "spin_polarisation_at_fermi_level_percent": 99, "whole_band_gap_of_the_insulating_spin_eV": 1.23, "with_spin_orbit": {"sizes_of_spin_moments_μB": {"Mn": 4.17, "Cr": 3.19}, "net_spin_moment_μB_per_formula_unit": 7.09}, "without_it_on_the_same_k_points": {"sizes_of_spin_moments_μB": {"Mn": 4.15, "Cr": 3.18}, "net_spin_moment_μB_per_formula_unit": 7.0}, "list_of_orders": [{"order": "parallel spins", "energy_meV_per_magnetic_atom": 0}, {"order": "spins opposed in none of the Mn–Mn pairs at 4.05 Å, none of the Cr–Mn pairs at 4.06 Å and half of the Mn–Mn pairs at 7.71 Å", "energy_meV_per_magnetic_atom": 5.1}, {"order": "spins opposed in none of the Mn–Mn pairs at 4.05 Å, none of the Cr–Mn pairs at 4.06 Å and all of the Mn–Mn pairs at 7.71 Å", "energy_meV_per_magnetic_atom": 11.0}, {"order": "Cr opposed to Mn (spins opposed in none of the Mn–Mn pairs at 4.05 Å, all of the Cr–Mn pairs at 4.06 Å and none of the Mn–Mn pairs at 7.71 Å)", "energy_meV_per_magnetic_atom": 33}, {"order": "spins opposed in all of the Mn–Mn pairs at 4.05 Å, half of the Cr–Mn pairs at 4.06 Å and all of the Mn–Mn pairs at 7.71 Å", "energy_meV_per_magnetic_atom": 42}]}, "structure": {"cell": {"a": 7.045, "b": 4.054, "c": 7.715, "beta": 107.53}, "sites": [["Na", "1a", 0, 0, 0], ["Na", "1e", 0.5, 0.5, 0], ["Mn", "1f", 0, 0.5, 0.5], ["Cr", "1g", 0.5, 0, 0.5], ["Te", "2m", 0.2416, 0, 0.7077], ["Te", "2n", 0.2703, 0.5, 0.2959]], "relaxed_in": "r²SCAN+rVV10", "starting_structure": "a calculated one from the Alexandria database"}, "ground_state": {"method": "r²SCAN+rVV10", "program": "dft", "energy_above_hull_meV_per_atom": 22}, "notes_on_the_results": {"notes": ["By their coarse meshes of k-points, the list's energies can be several meV off.", "This is the lowest state found from 13 collinear starts. The list's distances and energies, per Mn or Cr atom, are from rougher runs with fewer k-points, on the structure relaxed from parallel spins. With the two compared states relaxed and with the full k-points, the best other state of short period (spins opposed in none of the Mn–Mn pairs at 4.05 Å, none of Cr–Mn at 4.06 Å and all of Mn–Mn at 7.71 Å) lies 8.6 meV per Mn or Cr atom higher. An order that turns over less often, as with two layers up and two down, or unevenly, as with one spin in four, lies closer to parallel spins, at +4.1 meV per Mn or Cr atom with the full k-points, but isn't counted as the best other state. The list leaves out further states, from +42 up.", "It is a half-metal, with its gap in the minority spin."]}}